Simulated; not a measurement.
{"material": "BaZrO₃/Sr₀.₅Pb₀.₅Hf₀.₇₅Sn₀.₂₅O₃ on LaInO₃(001)", "family": "junctions of perovskite oxides", "design": {"substrate": "LaInO3", "face": "001", "first": "BaZrO3", "second": "Sr0.5Pb0.5Hf0.75Sn0.25O3"}, "junction": "BaZrO₃/Sr₀.₅Pb₀.₅Hf₀.₇₅Sn₀.₂₅O₃ on LaInO₃(001)", "structure": "perovskite", "substrate": "LaInO₃", "face": "(001)", "method": {"program": "dft", "version": "0.2.0 for most permittivities and relaxations of superlattices", "settings": "PAW at 520 eV. Each layer is relaxed in r²SCAN as a strained bulk crystal. Its band edges are those of a dielectric-dependent hybrid, which is PBE0 with its share of exact exchange set once to the inverse of the layer's electronic permittivity in r²SCAN. r²SCAN adds the shifts from a finer k-mesh and from spin–orbit coupling. The potentials at the atoms of an r²SCAN superlattice line up the two layers, whose middles are held while the interfaces relax, and the barriers are the mean of its two interfaces'."}, "check_against_measurements": {"summary": "The barrier for holes was compared with five measured junctions (Schafranek et al., 2011; Treske et al., 2015; Baniecki et al., 2017; Kim et al., 2019; Hoffmann et al., 2026), which are too few for a verdict. Two of the five are photoemission values that their authors think 0.3 and 0.4 eV too small, and two more junctions were left out since laboratories disagree. Its mean error was 0.58 eV in a value, more than the measured values' mean size of 0.34 eV, and 0.43 eV in a change between two junctions, which beats predicting no change (0.73 eV) only through one of the five. Two barriers calculated as 1.1 eV were measured as 0.16 and 0.30 eV, and one calculated as −0.54 eV as 0.15 eV. HSE06, which hadn't been chosen beforehand, did better on the same five, with 0.37 eV in a value and 0.16 eV in a change. The barrier for electrons did worse than predicting no change, with a mean error of 1.2 eV on six junctions, whose values were derived from valence offsets and gaps, or from tunnelling fits that their authors call underestimates (Kim et al., 2017 and 2019; Cho et al., 2021). Alloys and the gaps are unchecked.", "properties": {"barrier for holes": {"bar": "missed, with too few cases, an error in a change of 0.43 eV, against a bar of 0.35 and 0.73 for predicting no change, and an error in a value of 0.58 eV, against a bar of 0.17", "least_change_taken_as_resolved": "0.75 eV"}}, "failed": {"barrier for electrons": "an error in a change of 0.83 eV, against a bar of 0.13 and 0.27 for predicting no change"}}, "warnings": "An alloy is one small ordered cell, the interfaces are undoped, and the atoms don't vibrate. Whether a layer could be grown, or would relax its strain, separate or take another structure, is untested. Each bulk layer keeps a centre of inversion, so a ferroelectric is calculated unpolarised. The superlattice's free planes can polarise. In five junctions with a titanate, barring their moves in the plane changed the r²SCAN line-up by up to 0.05 eV. Relaxed in the DFT code's r²SCAN, eleven alloys' lattice constants lay from 0.1% below to 0.8% above the interpolated ones, so an alloy's strains can be out by that much. Two B cations in equal amounts are in rock-salt order, whose gap may be far from a random alloy's. The layers share an AO plane at one interface and a BO₂ plane at the other, and the barriers are the mean of the two. Those planes leave no charge even where the cations' valences differ, so any electron gas is left out.", "definitions": "The barrier for electrons is the second layer's conduction edge less the first's, and that for holes is the first's valence edge less the second's. Of the four methods, the last is the result, and the only one that the check against measurements speaks of. The substrate only sets the lattice in the plane. Strain is positive under tension, against a lattice that in an alloy is interpolated linearly between calculated ones.", "barriers_from_the_first_layer_into_the_second_eV": {"r²SCAN": {"electrons": 0.698, "holes": -0.6}, "HSE06": {"electrons": 0.612, "holes": -0.86}, "dielectric-dependent hybrid": {"electrons": 0.569, "holes": -0.919}, "that hybrid with spin–orbit coupling": {"electrons": 0.108, "holes": -0.924}}, "calculated_alignment": "staggered (type II)", "layers": [{"material": "BaZrO₃", "is_an_ordered_model_of_an_alloy": false, "strains_along_the_cell_vectors_in_the_plane_percent": [-1.82, -1.82], "principal_strains_in_the_plane_percent": [-1.82, -1.82], "strain_along_the_growth_percent": 1.19, "mean_bonds_A": {"Zr–O": 2.093}, "mean_B_O_B_angles_degrees": {"in the plane": 167.8, "across the plane": 180.0}, "electronic_permittivity_r2scan": 4.5, "share_of_exact_exchange": 0.222, "orbitals_of_the_edges_r2scan": {"valence": {"O 2p": 0.99}, "conduction": {"O 2p": 0.009, "Zr 4d": 0.991}}, "gap_eV": {"r²SCAN": 3.818, "HSE06": 4.793, "dielectric-dependent hybrid": 5.291, "that hybrid with spin–orbit coupling": 5.265}, "structure_before_relaxing_A": {"symbols": ["O", "O", "O", "O", "O", "O", "O", "O", "O", "O", "O", "O", "Zr", "Zr", "Zr", "Zr", "Ba", "Ba", "Ba", "Ba"], "cell": [[5.839, 0.0, 0.0], [0.0, 5.839, 0.0], [0.0, 0.0, 8.50299]], "positions": [[1.313775, 1.605725, -0.212583], [4.233275, 1.313775, 0.212583], [1.605725, 4.525225, -0.212583], [4.525225, 4.233275, 0.212583], [0.291939, 0.0, 2.125748], [2.627561, 2.9195, 2.125748], [1.605725, 1.313775, 4.464078], [4.525225, 1.605725, 4.038912], [1.313775, 4.233275, 4.464078], [4.233275, 4.525225, 4.038912], [-0.291939, 0.0, 6.377243], [3.211439, 2.9195, 6.377243], [0.0, 0.0, 0.0], [2.9195, 2.9195, 0.0], [0.0, 0.0, 4.251495], [2.9195, 2.9195, 4.251495], [2.9195, 0.0, 2.125748], [0.0, 2.9195, 2.125748], [2.9195, 0.0, 6.377243], [0.0, 2.9195, 6.377243]]}, "structure_after_relaxing_A": {"symbols": ["O", "O", "O", "O", "O", "O", "O", "O", "O", "O", "O", "O", "Zr", "Zr", "Zr", "Zr", "Ba", "Ba", "Ba", "Ba"], "cell": [[5.839, 0.0, 0.0], [0.0, 5.839, 0.0], [0.0, 4.6e-05, 8.510154]], "positions": [[1.30317, 1.616388, 8.51029], [4.22267, 1.303158, -0.000137], [1.61633, 4.535888, 8.51029], [4.53583, 4.222658, -0.000137], [-3e-05, 1.1e-05, 2.127538], [2.91953, 2.919511, 2.127538], [1.61633, 1.303181, 4.25494], [4.53583, 1.616365, 4.255214], [1.30317, 4.222681, 4.25494], [4.22267, 4.535865, 4.255214], [5.83903, 3.4e-05, 6.382615], [2.91947, 2.919534, 6.382615], [0.0, -0.0, 0.0], [2.9195, 2.9195, 0.0], [-0.0, 2.3e-05, 4.255077], [2.9195, 2.919523, 4.255077], [2.919559, 1.1e-05, 2.127538], [-5.9e-05, 2.919511, 2.127538], [2.919441, 3.4e-05, 6.382615], [5.9e-05, 2.919534, 6.382615]]}}, {"material": "Sr₀.₅Pb₀.₅Hf₀.₇₅Sn₀.₂₅O₃", "is_an_ordered_model_of_an_alloy": true, "strains_along_the_cell_vectors_in_the_plane_percent": [0.97, 0.97], "principal_strains_in_the_plane_percent": [0.97, 0.97], "strain_along_the_growth_percent": -0.82, "mean_bonds_A": {"Hf–O": 2.088, "Sn–O": 2.076}, "mean_B_O_B_angles_degrees": {"in the plane": 160.6, "across the plane": 157.6}, "electronic_permittivity_r2scan": 4.78, "share_of_exact_exchange": 0.209, "orbitals_of_the_edges_r2scan": {"valence": {"O 2p": 0.764, "Pb 6s": 0.223}, "conduction": {"O 2s": 0.118, "O 2p": 0.112, "Hf 5s": 0.007, "Hf 6s": 0.014, "Hf 5d": 0.097, "Sn 5p": 0.018, "Sr 5s": 0.082, "Pb 6p": 0.548}}, "gap_eV": {"r²SCAN": 3.916, "HSE06": 4.546, "dielectric-dependent hybrid": 4.941, "that hybrid with spin–orbit coupling": 4.449}, "structure_before_relaxing_A": {"symbols": ["O", "O", "O", "O", "O", "O", "O", "O", "O", "O", "O", "O", "Hf", "Hf", "Hf", "Sn", "Sr", "Pb", "Sr", "Pb"], "cell": [[5.839, 0.0, 0.0], [0.0, 5.839, 0.0], [0.0, 0.0, 8.13085]], "positions": [[1.313775, 1.605725, -0.203281], [4.233275, 1.313775, 0.203281], [1.605725, 4.525225, -0.203281], [4.525225, 4.233275, 0.203281], [0.291936, 0.0, 2.032712], [2.627564, 2.9195, 2.032712], [1.313775, 1.605725, 4.268706], [4.233275, 1.313775, 3.862144], [1.605725, 4.525225, 4.268706], [4.525225, 4.233275, 3.862144], [-0.291936, 0.0, 6.098137], [3.211436, 2.9195, 6.098137], [0.0, 0.0, 0.0], [2.9195, 2.9195, 0.0], [0.0, 0.0, 4.065425], [2.9195, 2.9195, 4.065425], [2.9195, 0.0, 2.032712], [0.0, 2.9195, 2.032712], [2.9195, 0.0, 6.098137], [0.0, 2.9195, 6.098137]]}, "structure_after_relaxing_A": {"symbols": ["O", "O", "O", "O", "O", "O", "O", "O", "O", "O", "O", "O", "Hf", "Hf", "Hf", "Sn", "Sr", "Pb", "Sr", "Pb"], "cell": [[5.839, 0.0, 0.0], [-0.0, 5.839, 0.0], [0.003273, 0.005453, 8.11105]], "positions": [[1.349305, 1.581276, 7.789415], [4.220541, 1.304016, 0.276253], [1.621732, 4.540437, 7.834797], [4.492968, 4.263177, 0.321635], [0.409599, 0.044909, 2.030497], [2.529865, 2.968235, 2.03963], [1.374637, 1.558722, 4.385152], [4.244947, 1.336657, 3.767851], [1.597326, 4.507796, 4.343199], [4.467636, 4.285731, 3.725898], [5.432675, -0.039456, 6.080553], [3.312408, 2.876218, 6.07142], [-0.0, -0.0, -0.0], [2.9195, 2.9195, -0.0], [0.001637, 0.002726, 4.055525], [2.921137, 2.922226, 4.055525], [2.938026, -0.107429, 2.033882], [-0.092628, 2.868062, 2.038517], [2.904247, 0.112882, 6.077168], [0.095901, 2.976391, 6.072533]]}}], "superlattice": {"thicknesses_A": {"BaZrO₃": 23.4, "Sr₀.₅Pb₀.₅Hf₀.₇₅Sn₀.₂₅O₃": 26.4}, "atoms_held": [1, 3, 6, 8, 11, 14, 17, 20, 23, 26, 29, 31, 34, 36, 39, 42, 45, 48, 51, 53, 56, 59, 63, 66, 70, 73, 76, 79, 82, 85, 89, 92, 95, 98, 102, 105, 108, 111, 115, 118], "structure_before_relaxing_A": {"symbols": ["O", "O", "O", "O", "O", "O", "O", "O", "O", "O", "O", "O", "O", "O", "O", "O", "O", "O", "O", "O", "O", "O", "O", "O", "O", "O", "O", "O", "O", "O", "O", "O", "O", "Zr", "Zr", "Zr", "Zr", "Zr", "Zr", "Zr", "Zr", "Zr", "Zr", "Zr", "Ba", "Ba", "Ba", "Ba", "Ba", "Ba", "Ba", "Ba", "Ba", "Ba", "Ba", "O", "O", "O", "O", "O", "O", "O", "O", "O", "O", "O", "O", "O", "O", "O", "O", "O", "O", "O", "O", "O", "O", "O", "O", "O", "O", "O", "O", "O", "O", "O", "O", "O", "O", "O", "O", "O", "O", "O", "Hf", "Hf", "Hf", "Hf", "Hf", "Hf", "Hf", "Hf", "Hf", "Hf", "Sn", "Sn", "Sn", "Sr", "Sr", "Sr", "Pb", "Pb", "Pb", "Sr", "Sr", "Sr", "Sr", "Pb", "Pb", "Pb"], "cell": [[5.839, 0.0, 0.0], [0.0, 5.839, 0.0], [0.010637, 0.017849, 49.763836]], "positions": [[1.30317, 1.616342, 0.000136], [1.30317, 1.616388, 8.51029], [1.30317, 1.616434, 17.020444], [4.22267, 1.303204, 8.510017], [4.22267, 1.30325, 17.020171], [1.61633, 4.535842, 0.000136], [1.61633, 4.535888, 8.51029], [1.61633, 4.535934, 17.020444], [4.53583, 4.222704, 8.510017], [4.53583, 4.22275, 17.020171], [5.83897, 5.839011, 2.127538], [5.83897, 5.839057, 10.637692], [5.83897, 5.839103, 19.147846], [2.91953, 2.919511, 2.127538], [2.91953, 2.919557, 10.637692], [2.91953, 2.919603, 19.147846], [1.61633, 1.303181, 4.25494], [1.61633, 1.303227, 12.765094], [1.61633, 1.303273, 21.275248], [4.53583, 1.616365, 4.255214], [4.53583, 1.616411, 12.765368], [4.53583, 1.616457, 21.275522], [1.30317, 4.222681, 4.25494], [1.30317, 4.222727, 12.765094], [1.30317, 4.222773, 21.275248], [4.22267, 4.535865, 4.255214], [4.22267, 4.535911, 12.765368], [4.22267, 4.535957, 21.275522], [5.83903, 5.839034, 6.382615], [5.83903, 5.83908, 14.892769], [2.91947, 2.919534, 6.382615], [2.91947, 2.91958, 14.892769], [2.91947, 2.919626, 23.402923], [0.0, 0.0, 0.0], [5.839, 5.839046, 8.510154], [5.839, 5.839092, 17.020308], [2.9195, 2.919546, 8.510154], [2.9195, 2.919592, 17.020308], [5.839, 5.839023, 4.255077], [5.839, 5.839069, 12.765231], [5.839, 5.839115, 21.275385], [2.9195, 2.919523, 4.255077], [2.9195, 2.919569, 12.765231], [2.9195, 2.919615, 21.275385], [2.919559, 5.839011, 2.127538], [2.919559, 5.839057, 10.637692], [2.919559, 5.839103, 19.147846], [5.838941, 2.919511, 2.127538], [5.838941, 2.919557, 10.637692], [5.838941, 2.919603, 19.147846], [2.919441, 5.839034, 6.382615], [2.919441, 5.83908, 14.892769], [5.839059, 2.919534, 6.382615], [5.839059, 2.91958, 14.892769], [5.839059, 2.919626, 23.402923], [1.34685, 1.577313, 25.109051], [1.350123, 1.582766, 33.220101], [1.353396, 1.588219, 41.331151], [4.221359, 1.305506, 25.706939], [4.224632, 1.310959, 33.817989], [4.227905, 1.316412, 41.929039], [4.220541, 1.304016, 0.276253], [1.619277, 4.536474, 25.154433], [1.62255, 4.541927, 33.265483], [1.625823, 4.54738, 41.376533], [4.493786, 4.264667, 25.752321], [4.497059, 4.27012, 33.863371], [4.500332, 4.275573, 41.974421], [4.492968, 4.263177, 0.321635], [0.410417, 0.046399, 27.461183], [0.41369, 0.051852, 35.572233], [0.416963, 0.057305, 43.683283], [2.530683, 2.969725, 27.470316], [2.533956, 2.975178, 35.581366], [2.537229, 2.980631, 43.692416], [1.375455, 1.560212, 29.815838], [1.378728, 1.565665, 37.926888], [1.382001, 1.571118, 46.037938], [4.245765, 1.338147, 29.198537], [4.249038, 1.3436, 37.309587], [4.252311, 1.349053, 45.420637], [1.598144, 4.509286, 29.773885], [1.601417, 4.514739, 37.884935], [1.60469, 4.520192, 45.995985], [4.468454, 4.287221, 29.156584], [4.471727, 4.292674, 37.267634], [4.475, 4.298127, 45.378684], [5.43022, 5.795581, 23.400189], [5.433493, 5.801034, 31.511239], [5.436766, 5.806487, 39.622289], [5.440039, 5.81194, 47.733339], [3.313226, 2.877708, 31.502106], [3.316499, 2.883161, 39.613156], [3.319772, 2.888614, 47.724206], [5.839818, 5.84049, 25.430686], [5.843091, 5.845943, 33.541736], [5.846364, 5.851396, 41.652786], [2.920318, 2.92099, 25.430686], [2.923591, 2.926443, 33.541736], [2.926864, 2.931896, 41.652786], [2.9195, 2.9195, 0.0], [5.841455, 5.843216, 29.486211], [5.844728, 5.848669, 37.597261], [5.848001, 5.854122, 45.708311], [2.921955, 2.923716, 29.486211], [2.925228, 2.929169, 37.597261], [2.928501, 2.934622, 45.708311], [2.938844, 5.733061, 27.464568], [2.942117, 5.738514, 35.575618], [2.94539, 5.743967, 43.686668], [5.74719, 2.869552, 27.469203], [5.750463, 2.875005, 35.580253], [5.753736, 2.880458, 43.691303], [2.901792, 0.108919, 23.396804], [2.905065, 0.114372, 31.507854], [2.908338, 0.119825, 39.618904], [2.911611, 0.125278, 47.729954], [0.096719, 2.977881, 31.503219], [0.099992, 2.983334, 39.614269], [0.103265, 2.988787, 47.725319]]}, "structure_after_relaxing_A": {"symbols": ["O", "O", "O", "O", "O", "O", "O", "O", "O", "O", "O", "O", "O", "O", "O", "O", "O", "O", "O", "O", "O", "O", "O", "O", "O", "O", "O", "O", "O", "O", "O", "O", "O", "Zr", "Zr", "Zr", "Zr", "Zr", "Zr", "Zr", "Zr", "Zr", "Zr", "Zr", "Ba", "Ba", "Ba", "Ba", "Ba", "Ba", "Ba", "Ba", "Ba", "Ba", "Ba", "O", "O", "O", "O", "O", "O", "O", "O", "O", "O", "O", "O", "O", "O", "O", "O", "O", "O", "O", "O", "O", "O", "O", "O", "O", "O", "O", "O", "O", "O", "O", "O", "O", "O", "O", "O", "O", "O", "O", "Hf", "Hf", "Hf", "Hf", "Hf", "Hf", "Hf", "Hf", "Hf", "Hf", "Sn", "Sn", "Sn", "Sr", "Sr", "Sr", "Pb", "Pb", "Pb", "Sr", "Sr", "Sr", "Sr", "Pb", "Pb", "Pb"], "cell": [[5.839, 0.0, 0.0], [0.0, 5.839, 0.0], [0.010637, 0.017849, 49.763836]], "positions": [[1.34967, 1.598061, -0.113686], [1.30317, 1.616388, 8.51029], [1.301826, 1.619705, 16.990146], [4.22267, 1.303204, 8.510017], [4.23123, 1.314652, 17.03533], [1.644853, 4.556034, -0.136711], [1.61633, 4.535888, 8.51029], [1.614592, 4.536957, 16.994031], [4.53583, 4.222704, 8.510017], [4.525761, 4.235273, 17.042368], [5.94573, 5.847874, 2.143196], [5.83897, 5.839057, 10.637692], [5.906927, 5.837712, 19.14312], [2.811675, 2.934582, 2.125008], [2.91953, 2.919557, 10.637692], [2.849446, 2.90403, 19.14306], [1.609232, 1.310296, 4.30896], [1.61633, 1.303227, 12.765094], [1.66088, 1.257365, 21.42332], [4.517506, 1.596956, 4.218381], [4.53583, 1.616411, 12.765368], [4.576622, 1.649406, 21.150913], [1.311076, 4.228936, 4.308918], [1.30317, 4.222727, 12.765094], [1.296014, 4.209752, 21.327177], [4.24203, 4.515239, 4.221449], [4.22267, 4.535911, 12.765368], [4.183177, 4.574792, 21.216132], [5.814605, 5.842542, 6.387513], [5.83903, 5.83908, 14.892769], [2.944183, 2.922746, 6.383973], [2.91947, 2.91958, 14.892769], [3.113268, 2.888787, 23.362633], [-0.013171, 0.041576, 0.033095], [5.839, 5.839046, 8.510154], [5.845148, 5.843172, 17.01683], [2.9195, 2.919546, 8.510154], [2.913928, 2.921083, 17.018069], [5.847166, 5.837286, 4.266427], [5.839, 5.839069, 12.765231], [5.833703, 5.841487, 21.268019], [2.912582, 2.918235, 4.257404], [2.9195, 2.919569, 12.765231], [2.935658, 2.916107, 21.271568], [2.92082, 5.835158, 2.143515], [2.919559, 5.839057, 10.637692], [2.921532, 5.844527, 19.148306], [5.841051, 2.917546, 2.151334], [5.838941, 2.919557, 10.637692], [5.841519, 2.933627, 19.122568], [2.922874, 5.834126, 6.386208], [2.919441, 5.83908, 14.892769], [5.83604, 2.9147, 6.386616], [5.839059, 2.91958, 14.892769], [5.852967, 2.926926, 23.352451], [1.373817, 1.540203, 25.245646], [1.350123, 1.582766, 33.220101], [1.364229, 1.565972, 41.351405], [4.217828, 1.258186, 25.590181], [4.224632, 1.310959, 33.817989], [4.205297, 1.294657, 41.909667], [4.199891, 1.290365, 0.15028], [1.651862, 4.530862, 25.172208], [1.62255, 4.541927, 33.265483], [1.59589, 4.518122, 41.356564], [4.546164, 4.208668, 25.633456], [4.497059, 4.27012, 33.863371], [4.492683, 4.277618, 41.953429], [4.564956, 4.199239, 0.183722], [0.364151, -0.178849, 27.467261], [0.41369, 0.051852, 35.572233], [0.387289, -0.12996, 43.681749], [2.592346, 3.014759, 27.477449], [2.533956, 2.975178, 35.581366], [2.576178, 3.009453, 43.69145], [1.397656, 1.527883, 29.760857], [1.378728, 1.565665, 37.926888], [1.442613, 1.51729, 45.970604], [4.225067, 1.311753, 29.228036], [4.249038, 1.3436, 37.309587], [4.25071, 1.344071, 45.49154], [1.565241, 4.47165, 29.805703], [1.601417, 4.514739, 37.884935], [1.58599, 4.502972, 45.996763], [4.462807, 4.285054, 29.183694], [4.471727, 4.292674, 37.267634], [4.479241, 4.295971, 45.429429], [5.591459, 5.822056, 23.360454], [5.434734, 5.724788, 31.512288], [5.436766, 5.806487, 39.622289], [5.506526, 5.69157, 47.732991], [3.312544, 2.876534, 31.506656], [3.316499, 2.883161, 39.613156], [3.283893, 2.928395, 47.730602], [5.871876, 5.850764, 25.417792], [5.843091, 5.845943, 33.541736], [5.834568, 5.887842, 41.638581], [2.912882, 2.896747, 25.433328], [2.923591, 2.926443, 33.541736], [2.928239, 2.93692, 41.651666], [2.934494, 2.942437, 0.017243], [5.82877, 5.894765, 29.49668], [5.844728, 5.848669, 37.597261], [5.867075, 5.933839, 45.704056], [2.929472, 2.922974, 29.494422], [2.925228, 2.929169, 37.597261], [2.913007, 2.941967, 45.711318], [2.930375, 5.755689, 27.434736], [2.942117, 5.738514, 35.575618], [2.939492, 5.784504, 43.708498], [5.798448, 3.119681, 27.480328], [5.750463, 2.875005, 35.580253], [5.781845, 3.144132, 43.703133], [2.95753, 0.011962, 23.356435], [2.901235, 0.121064, 31.502264], [2.908338, 0.119825, 39.618904], [2.922205, 0.132346, 47.741762], [0.09442, 3.09081, 31.500136], [0.099992, 2.983334, 39.614269], [-0.043871, 3.21481, 47.75237]]}}, "run_times": ["r²SCAN relaxation of a strained layer in the DFT code, 4 runs (20 atoms): 30 to 216 s each on 16 vCPUs (AMD EPYC, Intel Xeon).", "r²SCAN bands and permittivity of a strained layer in the DFT code, 2 runs (20 atoms): 112 to 143 s each on 16 vCPUs (AMD EPYC, Intel Xeon).", "r²SCAN, HSE06, dielectric-dependent hybrid and spin–orbit levels of a strained layer in the DFT code, 2 runs (20 atoms): 126 to 389 s each on 16 vCPUs (AMD EPYC, Intel Xeon).", "r²SCAN relaxation of the superlattice (120 atoms): 959 s on 16 vCPUs (Intel Xeon)."]}